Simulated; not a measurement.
{"formula": "MgCdZn2S4", "space_group": "I-42m", "property": "orbital make-up of the electronic states", "method": {"name": "r²SCAN, with Löwdin's projections of the states", "program": "our DFT code", "known_error": "In our tests on 61 crystals, our DFT code and VASP agreed within 0.05 eV on a centre and 1 point on a share nine times in ten, but another choice of orbitals often changes a share by 10 to 60% of itself, and typically moves a centre by 0.1 eV, or by 0.3 for an early metal's d and 0.7 for a metal's p."}, "notes": ["Our DFT code projects the states on free atoms' orbitals, made orthogonal by Löwdin's method, and our own script averages over energy, so counts and shares are approximate.", "A shell's centre is the mean energy of the middle 80% of its filled states, over all its element's atoms, and its marks are the means around their 10% and 90% points. Its count includes its share of the bonds, so a formally empty shell has one too.", "In our tests against measurement (in arXiv:1505.05245 and arXiv:2007.11150), r²SCAN put the d states of Zn and Cd 1.6 to 3.2 eV too high.", "Energies are from the valence-band top, and states are counted down to −17 eV. A shell may have gaps between its marks, so its centre is a mean and needn't be a level. Weight in a distant band can pull a mark far out, and the centre too.", "The shares of the highest filled and the lowest empty state are means over any states that are degenerate with them. Those within 0.3 eV can differ, since a flatter band nearby can outweigh that state.", "The remaining notes are on the crystal's structure and ground state.", "The gap in r²SCAN is typically 20 to 30% too narrow, by our tests."], "caution": "Some of these results are doubtful; see the notes after them.", "values": {"filled_shells": {"Cd 4d": {"electrons_per_atom": 10.0, "centre_eV": -7.45, "lower_mark_eV": -7.5, "upper_mark_eV": -7.0}, "Zn 3d": {"electrons_per_atom": 10.0, "centre_eV": -5.82, "lower_mark_eV": -6.0, "upper_mark_eV": -5.1}, "S 3p": {"electrons_per_atom": 5.3, "centre_eV": -2.06, "lower_mark_eV": -4.7, "upper_mark_eV": -0.6}}, "shares_within_0.3_eV_of_the_valence_band_top_percent": {"S 3p": 91, "Zn 3d": 5, "Cd 4d": 2, "the rest": 2}, "shares_within_0.3_eV_of_the_conduction_band_bottom_percent": {"S 3p": 7, "the rest": 93}, "shares_of_the_highest_filled_state_percent": {"S 3p": 91, "Zn 3d": 5, "Cd 4d": 2, "the rest": 2}, "shares_of_the_lowest_empty_state_percent": {"S 3p": 2, "the rest": 98}}, "structure": {"cell": {"a": 5.55, "c": 11.26}, "sites": [["Mg", "2a", 0, 0, 0], ["Cd", "2b", 0, 0, 0.5], ["Zn", "4d", 0, 0.5, 0.25], ["S", "8i", 0.2425, 0.2425, 0.1347]], "relaxed_in": "r²SCAN", "starting_structure": "a calculated one from the Alexandria database"}, "ground_state": {"method": "r²SCAN", "program": "our DFT code", "energy_above_hull_meV_per_atom": 25, "magnetic_order": "none"}, "notes_on_the_results": {"notes": ["The rest of the states lies in shells that aren't named, such as most elements' outer s, or in no orbital, as between the atoms. At the conduction-band bottom it is so large that the named shells are a poor description. Most metals' empty p shells aren't projected on, so their neighbours' counts and shares take in part of that weight."]}, "run_times": {"this_property": ["Our DFT code, r²SCAN single point with density of states (8 atoms, 5×5×5 k-mesh, 11×11×11 k-mesh for the density of states): 11 s on 16 vCPUs (AMD EPYC)."]}}